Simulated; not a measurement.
{"formula": "Ca(OH)2", "space_group": "P-3m1", "property": "relaxed structure and ground state", "method": {"name": "PBE+D3", "program": "dft", "in_general": "The crystal is relaxed with density functional theory in a plane-wave PAW code, using PBE+D3, with spin. That is PBE, a GGA functional, with the D3(BJ) correction for dispersion forces. DFT starts from a learned potential's guess (PET-MAD or PET-OMat) where that lies near the starting structure, and from the starting structure too where the guess goes far. A few collinear magnetic orders are tried wherever a moment survives, and the relaxation keeps the starting symmetry unless such an order lowers it. All this is at 0 K, for perfectly ordered crystals, without zero-point energy, spin–orbit coupling or a Hubbard U."}, "values": {"volume_Å3_per_atom": 10.64, "density_g_per_cm3": 2.31, "formation_energy_eV_per_atom": -1.952, "band_gap_eV": 4.33, "least_direct_gap_eV": 4.33, "magnetic_order": "none"}, "structure": {"cell": {"a": 3.587, "c": 4.774}, "sites": [["Ca", "1a", 0, 0, 0], ["O", "2d", "1/3", "2/3", 0.2396], ["H", "2d", "1/3", "2/3", 0.443]], "relaxed_in": "PBE+D3", "starting_structure": "a measured one from the Crystallography Open Database", "before_relaxation": {"space_group": "P-3m1", "cell": {"a": 3.589, "c": 4.911}, "sites": [["Ca", "1a", 0, 0, 0], ["O", "2d", "1/3", "2/3", 0.2341], ["H", "2d", "1/3", "2/3", 0.4285]]}}, "measured": ["Measured at an unlisted temperature: a = 3.589 Å and c = 4.911 Å (Acta Crystallographica B 49, 812, 1993; COD 1001769). The relaxed volume is 2.9% smaller. In the measured cell, the relaxed fractional coordinates put every atom within 0.08 Å of its measured place."], "notes_on_the_results": {"notes": ["Relaxed Ca(OH)₂: space group P-3m1, 5 atoms in the primitive cell, 10.64 Å³ per atom, 2.31 g/cm³", "Neighbours: Ca has 6 O at 2.37 Å [CaO₆ octahedron, angles 81 to 99°]. O has 1 H at 0.97 Å and 3 Ca at 2.37 Å. H has 1 O at 0.97 Å, and faces 3 O at 2.57 Å (O–H···O 126°). The shortest Ca–Ca distance is 3.59 Å.", "The strongest bonds, judged by their lengths, form layers, and the shortest contact between those is H–H at 2.14 Å. Between atoms other than H it is O–O at 3.24 Å.", "Formation energy: −1.952 eV per atom, from fcc Ca (space group Fm-3m), O₂ molecules and H₂ molecules.", "Magnetism: no moments survive from a start with parallel spins.", "Band gap (PBE+D3): 4.33 eV, direct, at Γ."]}, "run_times": {"this_calculation": ["PBE+D3 single point (5 atoms, 240 k-points, spin-polarised): 2 s on 4 vCPUs (Intel Xeon).", "PBE+D3 relaxation, 2 runs (5 atoms): 3 s (864 k-points, 2 steps) and 4 s (240 k-points, 9 steps) on 4 vCPUs (Intel Xeon).", "PBE+D3 single point with band energies, 2 runs (5 atoms, 240 k-points): 1 s (bands at 131 k-points) and 1 s (bands at 3 k-points) on 4 vCPUs (Intel Xeon).", "s-dftd3, D3 dispersion energies at several volumes (5 atoms): 1 s on 4 vCPUs (AMD EPYC).", "Together these used 48 vCPU-seconds."]}}